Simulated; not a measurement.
{"formula": "Ba3InSn8", "space_group": "P3m1", "property": "Bader charges", "method": {"name": "r²SCAN, with Bader's analysis of the density", "program": "our DFT code", "known_error": "In our tests on over 100 crystals, our DFT code's and VASP's mean charges of an element differed by 0.01 e in the median, and by about 0.3 e at most, in perchlorates, where our DFT code's match a calculation with all the electrons."}, "notes": ["Sites are numbered by element in the order of the structure's list, and are given only where an element's atoms differ by 0.05 e or more.", "A Bader charge is not an oxidation state: in a salt it's usually smaller, and in an alloy it also counts how the atoms share the space.", "Our own script averages the atoms' charges, and gives any maximum of the density on a bond between two like atoms of a non-metal or metalloid to those atoms.", "Electrons between the atoms, as in an electride, count as an atom's unless the density has a maximum there.", "The values leave out spin–orbit coupling.", "The remaining notes are on the crystal's structure and ground state.", "r²SCAN puts grey tin, the reference for Sn, about 0.1 eV per atom too far below white tin, the metal (against the real difference in Mehl et al., arXiv:2010.07168). So a metal's formation energy can be about 0.1 eV too high for each Sn atom, as our fit to measured intermetallics also finds, with a wide scatter. That changes its energy above the hull only where elemental Sn is a competing phase."], "caution": "The crystal's structure or ground state is in some doubt; see the notes after the results.", "structure": {"cell": {"a": 6.482, "c": 10.514}, "sites": [["Ba", "1a", 0, 0, 0], ["Ba", "1a", 0, 0, 0.3731], ["Ba", "1b", "1/3", "2/3", 0.5301], ["In", "1b", "1/3", "2/3", 0.9437], ["Sn", "1c", "2/3", "1/3", 0.4491], ["Sn", "1c", "2/3", "1/3", 0.912], ["Sn", "3d", 0.5048, 0.4952, 0.1966], ["Sn", "3d", 0.8457, 0.1543, 0.6917]], "relaxed_in": "r²SCAN", "starting_structure": "a calculated one from the Alexandria database"}, "values": {"mean_charges_e": {"Ba": 1.19, "In": 0.03, "Sn": -0.45}, "charges_of_unlike_sites_e": {"Sn1": -0.37, "Sn2": -0.11, "Sn3": -0.56, "Sn4": -0.48}, "mean_basin_volumes_Å3": {"Ba": 29.3, "In": 33.1, "Sn": 32.7}}, "ground_state": {"method": "r²SCAN", "program": "our DFT code", "energy_above_hull_meV_per_atom": 134, "magnetic_order": "none"}, "notes_on_the_results": {"notes": ["The remaining notes are on the crystal's structure and ground state.", "The crystal's relaxation moved far from the starting structure."]}, "run_times": {"this_property": ["Our DFT code, r²SCAN single point with Bader charges (12 atoms, 288 k-points): 75 s on 4 vCPUs (Intel Xeon)."]}}